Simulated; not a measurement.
{"formula": "KNa2Sb", "space_group": "Fm-3m", "property": "lattice thermal conductivity", "of": {"temperature_K": 300}, "method": {"name": "the phonons' Boltzmann equation with three-phonon, four-phonon and isotope scattering, and wave-like tunnelling between branches, on forces from r²SCAN+rVV10", "program": "The DFT code, phono3py 4.13 and FourPhonon 1.3, with our own scripts for the force constants", "known_error": "In our test of r²SCAN near 300 K on 7 crystals with such strongly damped phonons, it was typically a factor of 1.4 from the measured value, and mostly too low."}, "notes": ["The crystal is taken as perfectly ordered, and any mixing of its elements on one kind of site, as in a solid solution, would usually lower the conductivity, and greatly if their masses differ widely.", "The conductivity is a mean over directions, for the perfect lattice as it is at 0 K, whether or not that survives to this temperature.", "The force constants were fitted to the forces in 72 randomly displaced supercells, with Born charges found by perturbation theory with r²SCAN.", "The strongest bonds set the cubic forces' share, which says little of a loosely held atom.", "The carriers' medians are weighted by the heat that each mode carries, and that of the free path needn't be the product of the other two. These medians follow whichever modes still carry the heat, so more scattering can raise them.", "Branches are counted from the lowest at each wavevector.", "The phonons' mesh has 3,375 wavevectors, and a listed mode's share of the heat is that of all its equivalent wavevectors together. The modes nearest Γ also stand for the longer waves that the mesh misses, so their shares, and those of the lowest frequencies, depend on the mesh.", "Tunnelling between branches is in the conductivity, and is left out of the shares of the heat and of the medians.", "The grains' walls are taken to scatter every phonon.", "Wavevectors q are in the reciprocal axes of the conventional cell.", "The values leave out spin–orbit coupling.", "The remaining notes are on the crystal's structure and ground state.", "The gap in r²SCAN+rVV10 is typically 20 to 30% too narrow, by our tests.", "With spin–orbit coupling a gap in r²SCAN+rVV10 is usually too narrow, so it needn't be nearer the real one than the gap without."], "caution": "Some of these results are doubtful; see the notes after them.", "structure": {"cell": {"a": 7.669}, "sites": [["K", "4a", 0, 0, 0], ["Na", "8c", 0.25, 0.25, 0.25], ["Sb", "4b", 0.5, 0.5, 0.5]], "relaxed_in": "r²SCAN+rVV10", "starting_structure": "a calculated one from the Materials Project"}, "values": {"conductivity_W_per_m_K": 1.5, "isotopically_pure_conductivity_W_per_m_K": 1.5, "conductivity_in_100_nm_grains_W_per_m_K": 1.3, "frequency_below_which_heat_is_carried_in_100_nm_grains_cm-1": {"50%": 57, "90%": 131}, "percent_of_heat_by_the_lowest_three_branches_in_100_nm_grains": 69, "lattice_thermal_diffusivity_mm2_per_s": 1.0, "isochoric_heat_capacity_MJ_per_m3_K": 1.43, "heat_carriers": {"median_free_path_nm": 7.1, "median_speed_km_per_s": 2.0, "median_lifetime_ps": 3.2, "percent_of_heat_capacity_that_carries_half_the_heat": 3.2}, "frequency_below_which_heat_is_carried_cm-1": {"50%": 51, "90%": 127}, "percent_of_heat_by_frequency_cm-1": {"0 to 20": 6, "20 to 40": 31, "40 to 60": 22, "60 to 80": 16, "80 to 100": 10, "100 to 120": 4, "120 to 140": 5, "140 to 160": 3, "over 160": 3}, "percent_of_heat_by_branch": {"1": 28, "2": 19, "3": 26, "4": 4, "5": 4, "6": 8, "7 to 12": 11}, "modes_that_carry_the_most_heat": [{"branch": 3, "at": "q = (1/15, 1/15, 1/15)", "equivalent_wavevectors": 8, "frequency_cm-1": 20, "speed_km_per_s": 4.0, "lifetime_ps": 22, "percent_of_heat": 4.2}, {"branch": 3, "at": "q = (2/15, 0, 0)", "equivalent_wavevectors": 6, "frequency_cm-1": 21, "speed_km_per_s": 3.5, "lifetime_ps": 31, "percent_of_heat": 3.1}, {"branch": 3, "at": "q = (1/5, 1/15, 1/15)", "equivalent_wavevectors": 24, "frequency_cm-1": 36, "speed_km_per_s": 3.6, "lifetime_ps": 8.2, "percent_of_heat": 2.7}, {"branch": 1, "at": "q = (1/5, 1/15, 1/15)", "equivalent_wavevectors": 24, "frequency_cm-1": 21, "speed_km_per_s": 2.3, "lifetime_ps": 15, "percent_of_heat": 2.0}, {"branch": 3, "at": "q = (2/15, 2/15, 0)", "equivalent_wavevectors": 12, "frequency_cm-1": 32, "speed_km_per_s": 3.7, "lifetime_ps": 9.4, "percent_of_heat": 1.7}, {"branch": 1, "at": "q = (1/15, 1/15, 1/15)", "equivalent_wavevectors": 8, "frequency_cm-1": 11, "speed_km_per_s": 2.1, "lifetime_ps": 29, "percent_of_heat": 1.6}, {"branch": 2, "at": "q = (1/15, 1/15, 1/15)", "equivalent_wavevectors": 8, "frequency_cm-1": 11, "speed_km_per_s": 2.1, "lifetime_ps": 29, "percent_of_heat": 1.6}, {"branch": 1, "at": "q = (1/3, 1/5, 1/15)", "equivalent_wavevectors": 48, "frequency_cm-1": 34, "speed_km_per_s": 2.0, "lifetime_ps": 8.8, "percent_of_heat": 1.5}], "heat_capacity_weighted_anharmonic_linewidth_percent_of_frequency": 4.6, "cubic_forces_at_classical_thermal_displacements_percent_of_harmonic": 22, "four_phonon_percent_of_heat_carrying_phonons_scattering": 15, "tunnelling_percent_of_conductivity": 10}, "ground_state": {"method": "r²SCAN+rVV10", "program": "dft", "energy_above_hull_meV_per_atom": 0, "magnetic_order": "none"}, "notes_on_the_results": {"notes": ["The conductivity would be 19% higher without four-phonon scattering, and 2% lower in the relaxation-time approximation.", "Our own correction for the longest sound waves, which phono3py's mesh samples poorly, gives 6% of the conductivity.", "Tunnelling isn't calculated again for the mean values without four-phonon scattering, with one isotope of each element and in grains, but is held at 0.15 W/(m K).", "By the fitted force constants, the lowest optical mode at Γ is 99 cm⁻¹, with 51% of its kinetic energy on K, 38% on Sb and 12% on Na; and the lowest mode of the waves that double the cell, at X, is 59 cm⁻¹, moving the atoms mostly across the wavevector, with 59% of its kinetic energy on K, 29% on Na and 12% on Sb.", "At 300 K its phonons are strongly damped. Heat then also shifts their frequencies, which is left out, and can change the value by a third or more.", "A separate calculation of its harmonic spectrum, by frozen waves, found no imaginary mode at its own wavevectors."]}, "run_times": {"this_property": ["Drawing of randomly displaced supercells: 1 s on 4 vCPUs (AMD EPYC).", "r²SCAN+rVV10 single point, 36 runs: from 10 s (16 atoms, 12 k-points) to 24 s (32 atoms, 6 k-points) on 4 vCPUs (AMD EPYC), summing to 10 min.", "r²SCAN+rVV10 single point, 40 runs: from 8 s (32 atoms, 2×2×2 k-mesh) to 25 s (32 atoms, 30 k-points) on 16 vCPUs (AMD EPYC), summing to 7.2 min.", "r²SCAN DFPT permittivity and Born charges with their ground state (4 atoms, 6×6×6 k-mesh, further k-points of its own for the field's response): 23 s on 4 vCPUs (AMD EPYC).", "phono3py and FourPhonon, phonon Boltzmann transport with three-phonon scattering and randomly sampled four-phonon processes, after a fit of force constants to given forces (4 atoms, 3,375 three-phonon q-points): 89 s on 16 vCPUs (Intel Xeon).", "Together these used 3.0 vCPU-hours."]}}